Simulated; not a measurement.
{"formula": "SrCa3Si4", "space_group": "Pmm2", "property": "relaxed structure and formation energy", "method": {"name": "r²SCAN", "program": "dft", "known_error": "On alloys and other crystals with few anions or none in our tests, it missed measured formation enthalpies by 0.05 eV per atom and volumes by 1.5% on average. Its competing phases and elements may have used any of our builds. Put on one zero, their energies agreed within 0.13 meV per atom in nine of ten, but about one magnetic run in fifty ended in another state."}, "notes": ["A learned potential took the relaxation's first steps, and DFT finished it. No distortion of lower symmetry was looked for, except any that an order of spins or orbitals brings, so the crystal may be unstable against one.", "The hull is built from a list of measured and predicted phases of these elements, in the same method. Most of those were relaxed by a learned potential and then loosely by DFT, which in a few left the potential's cell as it was.", "The states at the Fermi level are averaged over about 0.1 eV.", "A label such as Ca1 counts that element's sites, in the structure's order.", "The formation energy is relative to fcc Sr (ferromagnetic in r²SCAN, unlike the real metal; the moments lower that metal by about 8 meV per Sr atom), fcc Ca and diamond Si.", "Our list of phases has no other structure of this formula, so none was compared.", "The relaxed crystal is itself among the listed phases, one from the Materials Project."], "structure": {"cell": {"a": 3.937, "b": 4.607, "c": 10.913}, "sites": [["Sr", "1a", 0, 0, 0], ["Ca", "1b", 0, 0.5, 0.4987], ["Ca", "1c", 0.5, 0, 0.7174], ["Ca", "1d", 0.5, 0.5, 0.2286], ["Si", "1a", 0, 0, 0.2967], ["Si", "1b", 0, 0.5, 0.7834], ["Si", "1c", 0.5, 0, 0.431], ["Si", "1d", 0.5, 0.5, 0.9166]], "relaxed_in": "r²SCAN", "before_relaxation": {"source": "a calculated one from the Materials Project", "space_group": "Pmm2", "cell": {"a": 3.942, "b": 4.616, "c": 10.904}, "sites": [["Sr", "1a", 0, 0, 0], ["Ca", "1b", 0, 0.5, 0.4984], ["Ca", "1c", 0.5, 0, 0.7176], ["Ca", "1d", 0.5, 0.5, 0.2275], ["Si", "1a", 0, 0, 0.2966], ["Si", "1b", 0, 0.5, 0.7841], ["Si", "1c", 0.5, 0, 0.4304], ["Si", "1d", 0.5, 0.5, 0.9173]]}}, "values": {"formation_energy_eV_per_atom": -0.583, "energy_above_hull_meV_per_atom": 10, "cohesive_energy_eV_per_atom": 3.92, "band_gap_eV": 0.0, "states_at_fermi_level_per_eV_per_atom": 0.35, "unenhanced_sommerfeld_coefficient_mJ_per_K2_per_mol_of_atoms": 0.83, "density_g_per_cm3": 2.69, "volume_Å3_per_atom": 24.74, "magnetic_order": "none", "dimensions_of_bonding": 3, "is_polar": true, "nearest_neighbours_Å": {"Si–Si": 2.45, "Ca–Si": 3.11, "Sr–Si": 3.16}, "neighbours": {"Sr": "7 Si (4 at 3.16, 1 at 3.24 and 2 at 3.30 Å), 6 Ca (2 at 3.66 and 4 at 3.93 Å) and 2 Sr at 3.94 Å", "Ca1": "7 Si (1 at 3.11, 4 at 3.12 and 2 at 3.19 Å) and 8 Ca (2 at 3.54, 4 at 3.86 and 2 at 3.94 Å)", "Ca2": "7 Si (4 at 3.11, 1 at 3.12 and 2 at 3.17 Å), 2 Sr at 3.66 Å and 6 Ca (4 at 3.86 and 2 at 3.94 Å)", "Ca3": "7 Si (4 at 3.12, 2 at 3.19 and 1 at 3.40 Å), 4 Ca (2 at 3.54 and 2 at 3.94 Å) and 4 Sr at 3.93 Å", "Si1": "2 Si at 2.45 Å (107° apart), 6 Ca (4 at 3.12 and 2 at 3.19 Å) and 1 Sr at 3.24 Å", "Si2": "2 Si at 2.45 Å (107° apart), 5 Ca at 3.11 Å and 2 Sr at 3.30 Å", "Si3": "2 Si at 2.45 Å (107° apart) and 7 Ca (5 at 3.12 and 2 at 3.19 Å)", "Si4": "2 Si at 2.45 Å (107° apart), 4 Sr at 3.16 Å and 3 Ca (2 at 3.17 and 1 at 3.40 Å)"}, "lowest_mixture_of_other_formulas": [{"formula": "CaSi", "space_group": "Cmcm", "share_of_atoms": 0.75, "formation_energy_eV_per_atom": -0.609, "structure_is_from": "the Materials Project"}, {"formula": "SrSi", "space_group": "Cmcm", "share_of_atoms": 0.25, "formation_energy_eV_per_atom": -0.547, "structure_is_from": "the Materials Project"}], "energy_above_that_mixture_meV_per_atom": 10}, "notes_on_the_results": {"notes": ["No moments survive from a start with parallel spins."]}, "run_times": {"relaxation_and_ground_state": ["The learned potential PET-MAD, first guess at the structure, which DFT may not use (8 atoms): 13 s on 4 vCPUs (AMD EPYC).", "r²SCAN single point, 4 runs (8 atoms): from 11 s (168 k-points, light settings) to 19 s (168 k-points, spin-polarised, light settings) on 4 vCPUs (AMD EPYC), summing to 64 s.", "r²SCAN relaxation (8 atoms, 192 k-points, 6 steps): 10 s on 16 vCPUs (AMD EPYC).", "r²SCAN single point with band energies (8 atoms, 240 k-points, bands at 225 k-points): 9 s on 16 vCPUs (AMD EPYC).", "Together these used 10 vCPU-minutes."]}}